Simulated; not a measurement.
{"formula": "Tl2CeSe2Cl2", "space_group": "I4/mmm", "property": "spin–orbit splittings at the band edges", "method": {"name": "r²SCAN with spin–orbit coupling", "program": "dft", "known_error": "In our tests on 11 semiconductors with no atom heavier than tellurium, r²SCAN's split-off energies were typically 5% under the measured ones (in Carrier and Wei, arXiv:cond-mat/0403409), while its gaps are usually too narrow, and its spin splittings have had only one test against measurement (Sakano et al., arXiv:1205.3005)."}, "notes": ["The bands, and so the gap, were made self-consistent with spin–orbit coupling, with no atom moved.", "The crystal has an inversion, which with time reversal keeps every level twofold, so no band's spins are split.", "Coordinates of k are in the reciprocal axes of the conventional cell.", "The remaining notes are on the crystal's structure and ground state.", "Without spin–orbit coupling, a narrow gap in r²SCAN+rVV10 of a compound of Sb, Te, Hg or Tl can be too wide as well as too narrow."], "values": {"r²SCAN_gap_without_the_coupling_eV": 0.65, "r²SCAN_gap_with_the_coupling_eV": 0.55, "valence_top_at": "zone-boundary point k = (0.5, 0.5, 0)", "conduction_bottom_at": "zone-boundary point k = (0.5, 0.5, 0)", "valence_spin_splitting_meV": 0, "valence_spin_splitting_coefficient_α_eV_Å": 0, "conduction_spin_splitting_meV": 0, "conduction_spin_splitting_coefficient_α_eV_Å": 0}, "structure": {"cell": {"a": 5.563, "c": 15.539}, "sites": [["Tl", "4e", 0, 0, 0.3741], ["Ce", "2a", 0, 0, 0], ["Se", "4c", 0, 0.5, 0], ["Cl", "4e", 0, 0, 0.1713]], "relaxed_in": "r²SCAN+rVV10", "starting_structure": "a calculated one from the Alexandria database"}, "ground_state": {"method": "r²SCAN+rVV10", "program": "dft", "energy_above_hull_meV_per_atom": 139, "magnetic_order": "none"}, "notes_on_the_results": {"notes": ["Without the coupling, neither edge is a threefold level that lies clear of the other bands, so no split-off energy is given."]}, "run_times": {"this_property": ["r²SCAN single point, 2 runs (7 atoms): 8 s (32 k-points) and 11 s (147 k-points) on 4 vCPUs (Intel Xeon).", "r²SCAN single point with band energies, 2 runs (7 atoms, 100 k-points): 15 s (bands at 27 k-points) and 20 s (bands at 62 k-points) on 4 vCPUs (Intel Xeon).", "r²SCAN+SOC single point with band energies (7 atoms, 75 k-points, with a search for the band edges over many further k-points): 12 s on 16 vCPUs (Intel Xeon).", "Together these used 6.8 vCPU-minutes."]}}